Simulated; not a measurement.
{"formula": "Ti6FeZn", "space_group": "I4/mmm", "property": "orbital make-up of the electronic states", "method": {"name": "r²SCAN, with Löwdin's projections of the states", "program": "our DFT code", "known_error": "In our tests on 61 crystals, our DFT code and VASP agreed within 0.05 eV on a centre and 1 point on a share nine times in ten, but another choice of orbitals often changes a share by 10 to 60% of itself, and typically moves a centre by 0.1 eV, or by 0.3 for an early metal's d and 0.7 for a metal's p."}, "notes": ["Our DFT code projects the states on free atoms' orbitals, made orthogonal by Löwdin's method, and our own script averages over energy, so counts and shares are approximate.", "A shell's centre is the mean energy of the middle 80% of its filled states, over all its element's atoms, and its marks are the means around their 10% and 90% points. Its count includes its share of the bonds, so a formally empty shell has one too.", "In our tests against measurement (in arXiv:1505.05245 and arXiv:2007.11150), r²SCAN put the d states of Zn and Cd 1.6 to 3.2 eV too high.", "Energies are from the Fermi level, and states are counted down to −12 eV, or −17 for Ti 3d and Zn 3d. A shell may have gaps between its marks, so its centre is a mean and needn't be a level. Weight in a distant band can pull a mark far out, and the centre too.", "Densities of states are of both spins, and are converged to about 5%, except beside narrow peaks and in dips. Those at the Fermi level are averaged over about 0.1 eV, so beside a steep edge they take in its tail.", "The rest of the states lies in shells that aren't named, such as most elements' outer s, or in no orbital, as between the atoms. Most metals' empty p shells aren't projected on, so their neighbours' counts and shares take in part of that weight.", "The remaining notes are on the crystal's structure and ground state.", "r²SCAN puts the magnetic metals Cr, Fe and Co too low in energy beside many of their compounds, so one that has been made can seem unstable, most of all where that element is among its competing phases.", "r²SCAN can give a metal moments that are too large, or that the real one lacks, and can choose the wrong order."], "caution": "The crystal's structure or ground state is in some doubt; see the notes after the results.", "values": {"filled_shells": {"Ti 3d": {"electrons_per_atom": 3.0, "centre_eV": -1.3, "lower_mark_eV": -2.9, "upper_mark_eV": -0.3}, "Fe 3d": {"electrons_per_atom": 6.9, "centre_eV": -1.91, "lower_mark_eV": -3.0, "upper_mark_eV": -0.8}, "Zn 3d": {"electrons_per_atom": 9.9, "centre_eV": -7.49, "lower_mark_eV": -7.5, "upper_mark_eV": -7.4}}, "states_at_the_fermi_level_per_eV_per_atom": 1.02, "mean_states_per_eV_per_atom_in_ranges_from_the_fermi_level": {"−1.5 to 0 eV": 1.3, "−0.3 to 0 eV": 0.95, "0 to 0.3 eV": 1.02, "0 to 1.5 eV": 1.2}, "shares_at_the_fermi_level_percent": {"Ti 3d": 77, "Fe 3d": 7, "the rest": 16}, "states_at_the_fermi_level_per_eV_per_atom_of_its_element": {"Ti 3d": 1.04, "Fe 3d": 0.57, "Zn 3d": 0.013}}, "structure": {"cell": {"a": 4.233, "c": 14.137}, "sites": [["Ti", "4e", 0, 0, 0.249], ["Ti", "8g", 0, 0.5, 0.1135], ["Fe", "2a", 0, 0, 0], ["Zn", "2b", 0, 0, 0.5]], "relaxed_in": "r²SCAN", "starting_structure": "a calculated one from the Alexandria database"}, "ground_state": {"method": "r²SCAN", "program": "our DFT code", "energy_above_hull_meV_per_atom": 71, "magnetic_order": "ferrimagnetic", "kind_of_order_is_decided_in_this_method": false}, "notes_on_the_results": {"notes": ["Within 1.5 eV of the Fermi level the density of states, per eV and atom and averaged over about 0.1 eV, is highest (1.88) at −1.00 eV. It stays above half of that from −1.43 to −0.28 eV. Within 1.5 eV of the Fermi level it is lowest (0.89) at +0.65 eV.", "The remaining notes are on the crystal's structure and ground state.", "The magnetic order is undecided, since the lowest states are too close to rank with confidence."]}, "run_times": {"this_property": ["Our DFT code, r²SCAN single point with density of states (8 atoms, 9×9×9 k-mesh, 16×16×16 k-mesh for the density of states, spin-polarised): 66 s on 16 vCPUs (Intel Xeon)."]}}